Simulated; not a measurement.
{"formula": "BeFe2Br8", "space_group": "P1", "property": "magnetic ground state among collinear orders", "method": {"name": "r²SCAN+U+rVV10 (U = 2.5 eV on Fe)", "program": "dft", "known_error": "On oxides and halides with a U in our tests, it told rightly whether a magnet has a net moment or is an antiferromagnet in 158 of 184, missed measured ordered moments by 0.3 μB on average, and gave an order to 10 of 11 that really have none. Its competing phases and elements may have used any of our builds. Put on one zero, their energies agreed within 0.13 meV per atom in nine of ten, but about one magnetic run in fifty ended in another state."}, "notes": ["The moments are spins alone, and a site's is that within a sphere whose radius is about 0.4 of its atom's shortest bond.", "A label such as Fe1 counts that element's sites, in the structure's order.", "In our tests on five chlorides and bromides, the gap in r²SCAN with a U was up to 1.5 eV too narrow."], "caution": "Some of these results are doubtful; see the notes after them.", "structure": {"cell": {"a": 6.533, "b": 7.77, "c": 6.747, "alpha": 88.96, "beta": 98.69, "gamma": 75.8}, "sites": [["Be", "1a", 0, 0, 0], ["Fe", "1a", 0.2618, 0.6624, 0.8484], ["Fe", "1a", 0.5145, 0.1092, 0.2526], ["Br", "1a", 0.1083, 0.7351, 0.1562], ["Br", "1a", 0.1132, 0.4657, 0.6646], ["Br", "1a", 0.122, 0.2019, 0.1726], ["Br", "1a", 0.121, -0.0295, 0.7113], ["Br", "1a", 0.6219, 0.8385, 0.4265], ["Br", "1a", 0.626, 0.5875, 0.9166], ["Br", "1a", 0.6171, 0.3362, 0.4188], ["Br", "1a", 0.6493, 0.0885, 0.9319]], "relaxed_in": "r²SCAN+U+rVV10 (U = 2.5 eV on Fe)", "starting_structure": "a guess, made by putting other elements into another crystal's structure, and relaxing or resizing it with learned potentials"}, "values": {"magnetic_order": "antiferromagnetic", "kind_of_order_is_decided_in_this_method": true, "net_moment_μB_per_formula_unit": 0.0, "site_moments_μB": {"Fe1": [3.83, -3.83], "Fe2": [3.84, -3.84], "Br1": [0.08, -0.08], "Br2": [0.16, -0.16], "Br3": [0.07, -0.07], "Br4": [0.08, -0.08], "Br5": [0.17, -0.17], "Br6": [0.18, -0.18], "Br7": [0.18, -0.18], "Br8": [0.07, -0.07]}, "list_of_orders": [{"order": "the ground state's order (spins opposed in all of the Fe1–Fe2 pairs at 4.85 Å, none at 4.91 Å, all at 5.95 Å and none at 6.10 Å)", "energy_meV_per_magnetic_atom": -9.3}, {"order": "spins opposed in none of the Fe1–Fe2 pairs at 4.85 Å, all at 4.91 Å, all at 5.95 Å and none at 6.10 Å", "energy_meV_per_magnetic_atom": -8.5}, {"order": "spins opposed in none of the Fe1–Fe2 pairs at 4.85 Å, all at 4.91 Å, none at 5.95 Å and all at 6.10 Å", "energy_meV_per_magnetic_atom": -8.1}, {"order": "spins opposed in none of the Fe1–Fe2 pairs at 4.85 Å, all at 4.91 Å, none at 5.95 Å and none at 6.10 Å", "energy_meV_per_magnetic_atom": -8.1}, {"order": "parallel spins", "energy_meV_per_magnetic_atom": 0}]}, "ground_state": {"method": "r²SCAN+U+rVV10", "program": "dft", "energy_above_hull_meV_per_atom": 60}, "notes_on_the_results": {"notes": ["By their coarse meshes of k-points, the list's energies can be several meV off.", "The crystal's relaxation moved far from the starting structure.", "Spins are opposed in all of the Fe1–Fe2 pairs at 4.83 Å and in none at 4.90 Å. The spins form (−1 1 1) layers 1.6 to 2.3 Å apart, two up and two down.", "This is the lowest state found from 22 collinear starts. The list's distances and energies, per Fe, are from rougher runs with fewer k-points, on the structure relaxed from parallel spins. With the two compared states relaxed and with the full k-points, this state lies 9.5 meV per Fe below parallel spins. The list leaves out further states, from −7.9 up."]}}